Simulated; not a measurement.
{"formula": "BaPdAuSb2", "space_group": "P2_1/m", "property": "orbital make-up of the electronic states", "method": {"name": "r²SCAN+rVV10, with Löwdin's projections of the states", "program": "our DFT code", "known_error": "In our tests on 61 crystals, our DFT code and VASP agreed within 0.05 eV on a centre and 1 point on a share nine times in ten, but another choice of orbitals often changes a share by 10 to 60% of itself, and typically moves a centre by 0.1 eV, or by 0.3 for an early metal's d and 0.7 for a metal's p."}, "notes": ["Our DFT code projects the states on free atoms' orbitals, made orthogonal by Löwdin's method, and our own script averages over energy, so counts and shares are approximate.", "A shell's centre is the mean energy of the middle 80% of its filled states, over all its element's atoms, and its marks are the means around their 10% and 90% points. Its count includes its share of the bonds, so a formally empty shell has one too.", "Energies are from the Fermi level, and states are counted down to −12 eV, or −17 for Ba 5p, Sb 5s and Sb 5p. A shell may have gaps between its marks, so its centre is a mean and needn't be a level. Weight in a distant band can pull a mark far out, and the centre too.", "Densities of states are of both spins, and are converged to about 5%, except beside narrow peaks and in dips. Those at the Fermi level are averaged over about 0.1 eV, so beside a steep edge they take in its tail.", "The rest of the states lies in shells that aren't named, such as most elements' outer s, or in no orbital, as between the atoms. Most metals' empty p shells aren't projected on, so their neighbours' counts and shares take in part of that weight.", "The empty d shell of Ba is projected on for the shares, and not for the counts.", "The d shell of Ba is wide enough to take in part of the neighbours' states, so its weight at the Fermi level can be too high.", "These states are calculated without spin–orbit coupling, which would split Au 5d, Ba 5p and Sb 5p."], "structure": {"cell": {"a": 4.83, "b": 4.801, "c": 10.79, "beta": 90.79}, "sites": [["Ba", "2e", 0.2444, 0.25, 0.247], ["Pd", "2e", 0.2514, 0.25, 0.6163], ["Au", "2e", 0.7832, 0.25, 0.0002], ["Sb", "2e", 0.2772, 0.25, 0.864], ["Sb", "2e", 0.7484, 0.25, 0.5004]], "relaxed_in": "r²SCAN+rVV10", "starting_structure": "a calculated one, made by putting other elements into a structure from the Materials Project or the Crystallography Open Database and relaxing it with the learned potential PET-OMat"}, "values": {"filled_shells": {"Ba 5p": {"electrons_per_atom": 6.0, "centre_eV": -13.55, "lower_mark_eV": -13.7, "upper_mark_eV": -12.7}, "Pd 4d": {"electrons_per_atom": 9.4, "centre_eV": -3.39, "lower_mark_eV": -4.8, "upper_mark_eV": -1.8}, "Au 5d": {"electrons_per_atom": 9.7, "centre_eV": -4.65, "lower_mark_eV": -5.6, "upper_mark_eV": -3.1}, "Sb 5s": {"electrons_per_atom": 1.7, "centre_eV": -9.46, "lower_mark_eV": -10.9, "upper_mark_eV": -3.3}, "Sb 5p": {"electrons_per_atom": 3.8, "centre_eV": -3.1, "lower_mark_eV": -6.0, "upper_mark_eV": -0.6}}, "states_at_the_fermi_level_per_eV_per_atom": 0.34, "mean_states_per_eV_per_atom_in_ranges_from_the_fermi_level": {"−1.5 to 0 eV": 0.52, "−0.3 to 0 eV": 0.41, "0 to 0.3 eV": 0.32, "0 to 1.5 eV": 0.28}, "shares_at_the_fermi_level_percent": {"Sb 5p": 52, "Ba 5d": 15, "Pd 4d": 14, "Au 5d": 7, "Sb 5s": 3, "the rest": 9}, "states_at_the_fermi_level_per_eV_per_atom_of_its_element": {"Ba 5d": 0.26, "Pd 4d": 0.24, "Au 5d": 0.12, "Sb 5s": 0.029, "Sb 5p": 0.45}}, "ground_state": {"method": "r²SCAN+rVV10", "program": "our DFT code", "energy_above_hull_meV_per_atom": 15, "magnetic_order": "none"}, "notes_on_the_results": {"notes": ["Within 1.5 eV of the Fermi level the density of states, per eV and atom and averaged over about 0.1 eV, is highest (0.66) at −1.30 eV. Within 1.5 eV of the Fermi level it is lowest (0.20) at +1.10 eV."]}, "run_times": {"this_property": ["Our DFT code, r²SCAN+rVV10 single point with density of states, 2 runs (10 atoms, 256 k-points, 1,176-point k-mesh for the density of states): 50 to 60 s each on 16 vCPUs (AMD EPYC).", "Of these, the runs added for the analysis of the shells (methods run: r²SCAN+rVV10) used 13 vCPU-minutes.", "Of these, the runs added for the analysis of the Fermi level (methods run: r²SCAN+rVV10) used 16 vCPU-minutes.", "A calculation may also rest on runs that weren't added for it."]}}